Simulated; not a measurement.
{"material": "amorphous Hf₆₅Al₃₅ oxynitride with 50% N", "nominal_atomic_percent": {"Al": 14.23, "Hf": 26.42, "N": 29.67, "O": 29.67}, "how_its_cells_were_made": "The learned potential PET-MAD-S 1.6 cooled 6 melts of about 101 atoms (starting temperature 4300 to 4400 K) at 95 to 97 K/ps, with its pressure corrected to DFT's, to 45% of their starting temperature, and then to 300 K in a few ps. VASP, in r²SCAN+rVV10 without spin, then relaxed each glass's atoms and volume at 0 K. Springs kept the hot anions from pairing. So fast a quench leaves more disorder than a real glass has, and the composition may really crystallise or unmix.", "cells": 6, "density": {"method": "The volume that VASP's r²SCAN+rVV10 gave after the learned potential's quench.", "known_error": "It was 4% from the measured density (root mean square) in 45 oxide glasses and dense films.", "g_per_cm3": 8.22}, "thermal_conductivity": {"method": "Calculated by the harmonic theory of Allen and Feldman, in r²SCAN+rVV10 without spin, by our plane-wave PAW DFT code. That relaxed each cell's atoms again at its volume, to 0.003 eV/Å, and found its force constants by perturbation theory, at 500 eV and Γ. They were interpolated to 4×4×4 wavevectors, with the long-ranged forces of the Born charges. A mode's diffusivity sums its couplings to the others by the heat flux, and we gave that sum's delta function a Gaussian's standard deviation of 1.3 meV, which is four spacings of the lower half of the modes. The modes have Bose–Einstein statistics, and the structure is frozen at every temperature. Anharmonicity, the long free paths of sound waves, any electrons' heat and a film's interfaces are left out.", "known_error": "It usually reads low, and it failed its check on films. For about 55 bulk oxide glasses at room temperature, it gave a median 0.8 of the measured value, and 0.65 to 1.1 for eight in ten. About a quarter of those were measured as diffusivities, which we multiplied by our own heat capacities. For 19 oxide and nitride films the median was 0.8 too, but that range was 0.5 to 1.6, and it predicted the changes between one laboratory's films no better than assuming none. In–Zn and In–Ga–Zn oxides read 0.45 to 0.75, and no oxide of Hf or Zr could be checked. Other temperatures are nearly unchecked, and the cold values can be much lower still, as Si₃N₄'s was at 100 K.", "numerical_tests": "In tests on three to fourteen oxide cells each, other k-points, a higher cutoff or HSE06 moved the value at 300 K by under 2%. Twice the atoms moved Al₂O₃'s by 2%, and SiO₂'s by −1 ± 8%. VASP's force constants, with our own sum, agreed within 3% in two cells.", "at_300_k_w_per_m_k": 0.788, "its_standard_error_over_the_cells": 0.02, "by_cell_at_300_k_w_per_m_k": {"1": 0.771, "2": 0.755, "3": 0.755, "4": 0.776, "5": 0.819, "6": 0.85}, "thermal_diffusivity_at_300_k_mm2_per_s": 0.321, "by_temperature_w_per_m_k": {"100 K": 0.359, "150 K": 0.504, "200 K": 0.624, "250 K": 0.718, "300 K": 0.788, "400 K": 0.879, "500 K": 0.931, "600 K": 0.963}}, "minimum_thermal_conductivity": {"method": "Cahill and Pohl's formula, for comparison, with the speeds of sound from Voigt's averages of VASP's r²SCAN+rVV10 elastic constants. For those a learned potential proposed how the ions follow a strain.", "known_error": "For about 75 oxides and nitrides, the value at 300 K was a median 1.0 times the measured one, and 0.7 to 1.6 for eight in ten. Such cells' Young's moduli average about a fifth under the measured ones, so the speeds are probably a tenth low.", "longitudinal_and_transverse_speeds_km_per_s": [5.39, 2.86], "at_300_k_w_per_m_k": 1.0, "at_high_temperature_w_per_m_k": 1.2}, "thermodynamics": {"method": "Our harmonic sums over the same r²SCAN+rVV10 modes of our DFT code, at constant volume.", "known_error": "They weren't checked against measurements. They leave out anharmonicity, expansion, the glass transition and the configurational entropy.", "heat_capacity_j_per_g_k": {"100 K": 0.118, "150 K": 0.178, "200 K": 0.228, "250 K": 0.268, "300 K": 0.299, "400 K": 0.339, "500 K": 0.363, "600 K": 0.377}, "vibrational_entropy_at_300_k_j_per_k_and_mole_of_atoms": 18.3, "zero_point_energy_mev_per_atom": 75.3}, "vibrations": {"method": "Our sums over the same harmonic r²SCAN+rVV10 modes and Allen–Feldman diffusivities of our DFT code, with the cells pooled. A participation ratio is 1 where all atoms share a mode's energy equally.", "known_error": "They weren't checked against measurements. In four cells of various glasses, VASP's wavenumbers agreed within about 5 cm⁻¹ (root mean square). So small a cell describes the lowest band poorly, and overstates a localised mode's participation ratio.", "columns": ["per cent of the modes", "their mean diffusivity in mm²/s", "per cent of the conductivity at 300 K", "their mean participation ratio at Γ", "per cent of the infrared intensity at Γ, by the Born charges of every cell"], "by_wavenumber_per_cm": {"0 to 50": [1.3, 0.937, 5.2, 0.12, 0.1], "50 to 100": [7.3, 0.461, 14.5, 0.2, 0.8], "100 to 150": [9.9, 0.35, 14.6, 0.22, 1.3], "150 to 200": [7.8, 0.291, 9.4, 0.27, 2.7], "200 to 250": [6.5, 0.253, 6.5, 0.33, 4.3], "250 to 300": [5.7, 0.247, 5.3, 0.31, 6.7], "300 to 350": [6.2, 0.286, 6.3, 0.33, 8.5], "350 to 400": [6.3, 0.308, 6.5, 0.34, 9.0], "400 to 450": [6.4, 0.326, 6.5, 0.34, 9.9], "450 to 500": [6.8, 0.308, 6.0, 0.32, 11.2], "500 to 550": [6.5, 0.292, 5.0, 0.31, 11.3], "550 to 600": [5.6, 0.284, 3.8, 0.3, 10.5], "600 to 650": [5.0, 0.282, 3.0, 0.28, 7.1], "650 to 700": [4.9, 0.274, 2.6, 0.27, 5.4], "700 to 750": [4.6, 0.282, 2.2, 0.24, 4.4], "750 to 800": [3.8, 0.247, 1.4, 0.19, 2.9], "800 to 850": [3.2, 0.201, 0.9, 0.14, 2.1], "850 to 900": [1.6, 0.119, 0.2, 0.07, 1.1], "900 to 950": [0.5, 0.069, 0.0, 0.04, 0.6], "950 to 1000": [0.1, 0.013, 0.0, 0.02, 0.1]}}, "dielectric_response": {"method": "Perturbation theory in r²SCAN+rVV10 by our DFT code, on a shifted 2×2×2 mesh, with the ions' part from the harmonic modes at Γ. One soft mode can dominate that part in a cell, so these are medians over every cell.", "known_error": "These weren't themselves checked against measurements. In 356 oxide cells both constants were a median 2% above those of a method in VASP, whose static constant erred by about 25% against measured oxides. That one was 1.6 to 1.8 times too high for five of nine films with much La or Zr, and only 0.4 to 0.6 of the four highest measured constants, those of Nb₂O₅, SrTa₂O₆, LaLuO₃ and a bismuth borate.", "electronic_dielectric_constant": 5.33, "static_dielectric_constant": 20.7, "mean_born_charges_e": {"Al": 2.94, "Hf": 4.68, "N": -3.1, "O": -2.51}}, "run_times": ["r²SCAN+rVV10 relaxation, perturbation theory with a field and Allen–Feldman sums in our DFT code, 6 runs (98 to 103 atoms): 556 to 866 s each on 16 vCPUs (AMD EPYC)."]}